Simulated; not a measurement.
{"formula": "BiTiBO5", "space_group": "C2/c", "property": "spin–orbit splittings at the band edges", "method": {"name": "r²SCAN with spin–orbit coupling", "program": "dft", "known_error": "In our tests on 11 semiconductors with no atom heavier than tellurium, r²SCAN's split-off energies were typically 5% under the measured ones (in Carrier and Wei, arXiv:cond-mat/0403409), while its gaps are usually too narrow, and its spin splittings have had only one test against measurement (Sakano et al., arXiv:1205.3005)."}, "notes": ["The bands, and so the gap, were made self-consistent with spin–orbit coupling, with no atom moved.", "The crystal has an inversion, which with time reversal keeps every level twofold, so no band's spins are split.", "Coordinates of k are in the reciprocal axes of the conventional cell."], "structure": {"cell": {"a": 6.373, "b": 8.538, "c": 6.892, "beta": 112.89}, "sites": [["Bi", "4e", 0, 0.3402, 0.25], ["Ti", "4a", 0, 0, 0], ["B", "4e", 0, 0.6821, 0.25], ["O", "4e", 0, 0.0747, 0.25], ["O", "8f", 0.0947, 0.2174, 0.6239], ["O", "8f", 0.1766, 0.4235, 0.903]], "relaxed_in": "r²SCAN", "starting_structure": "a calculated one from the Alexandria database"}, "values": {"r²SCAN_gap_without_the_coupling_eV": 2.31, "r²SCAN_gap_with_the_coupling_eV": 2.26, "valence_top_at": "Γ", "conduction_bottom_at": "zone-boundary point k = (0.5, 0.5, 0)", "valence_spin_splitting_meV": 0, "valence_spin_splitting_coefficient_α_eV_Å": 0, "conduction_spin_splitting_meV": 0, "conduction_spin_splitting_coefficient_α_eV_Å": 0}, "ground_state": {"method": "r²SCAN", "program": "dft", "energy_above_hull_meV_per_atom": 92, "magnetic_order": "none"}, "notes_on_the_results": {"notes": ["Without the coupling, neither edge is a threefold level that lies clear of the other bands, so no split-off energy is given.", "The remaining notes are on the crystal's structure and ground state.", "Without spin–orbit coupling, a wide gap in r²SCAN of an oxide of Bi is typically within about 10% of the measured edge of absorption."]}, "run_times": {"this_property": ["r²SCAN+SOC single point with band energies (16 atoms, 63 k-points, with a search for the band edges over many further k-points): 17 s on 16 vCPUs (AMD EPYC)."]}}